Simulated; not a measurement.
{"formula": "V4Cr3Rh", "space_group": "P4/mmm", "property": "relaxed structure and formation energy", "method": {"name": "r²SCAN", "program": "dft", "known_error": "On magnetic metals in our tests, it missed measured formation enthalpies by 0.08 eV per atom and volumes by 2% on average. Its competing phases and elements may have used any of our builds. Put on one zero, their energies agreed within 0.13 meV per atom in nine of ten, but about one magnetic run in fifty ended in another state."}, "notes": ["A learned potential took the relaxation's first steps, and DFT finished it. No distortion of lower symmetry was looked for, except any that an order of spins or orbitals brings, so the crystal may be unstable against one.", "The hull is built from a list of measured and predicted phases of these elements, in the same method. Most of those were relaxed by a learned potential and then loosely by DFT, which in a few left the potential's cell as it was.", "In our tests the cohesive energies of 22 transition metals missed by 0.4 eV per atom on average, and a compound carries its elements' errors in proportion.", "The states at the Fermi level are averaged over about 0.1 eV.", "A label such as Cr1 counts that element's sites, in the structure's order.", "The formation energy is relative to bcc V, antiferromagnetic bcc Cr and fcc Rh.", "Our list of phases has no other structure of this formula, so none was compared.", "r²SCAN puts the magnetic metals Cr, Fe and Co too low in energy beside many of their compounds, so one that has been made can seem unstable, most of all where that element is among its competing phases. In our tests, the formation energies of CoSb, Co₂P, Zr₂Co, HfCo₂, FeGe, FeSi and Cr₃Si lay about 0.1 to 0.2 eV per atom above measured ones, but those of Pt's alloys with Cr or Fe (CrPt₃, FePt, FePt₃ and Fe₃Pt) lay about as far below.", "r²SCAN can give a metal moments that are too large, or that the real one lacks, and can choose the wrong order."], "values": {"formation_energy_eV_per_atom": -0.156, "energy_above_hull_meV_per_atom": 35, "cohesive_energy_eV_per_atom": 4.48, "band_gap_eV": 0.0, "states_at_fermi_level_per_eV_per_atom": 0.43, "unenhanced_sommerfeld_coefficient_mJ_per_K2_per_mol_of_atoms": 1.01, "density_g_per_cm3": 7.44, "volume_Å3_per_atom": 12.92, "magnetic_order": "ferrimagnetic", "kind_of_order_is_decided_in_this_method": true, "net_moment_μB_per_formula_unit": 0.61, "dimensions_of_bonding": 3, "is_polar": false, "nearest_neighbours_Å": {"V–Cr": 2.54, "V–Rh": 2.58}, "neighbours": {"V": "6 Cr (4 at 2.54 and 2 at 2.58 Å), 2 Rh at 2.58 Å and 6 V (1 at 2.88, 4 at 2.95 and 1 at 3.04 Å)", "Cr1": "8 V at 2.54 Å and 6 Cr (4 at 2.95 and 2 at 2.96 Å)", "Cr2": "8 V at 2.58 Å, 4 Rh at 2.95 Å and 2 Cr at 2.96 Å", "Cr3": "8 V at 2.54 Å, 4 Cr at 2.95 Å and 2 Rh at 2.96 Å", "Rh": "8 V at 2.58 Å and 6 Cr (4 at 2.95 and 2 at 2.96 Å)"}, "lowest_mixture_of_other_formulas": [{"formula": "V3Rh", "space_group": "Pm-3n", "share_of_atoms": 0.375, "formation_energy_eV_per_atom": -0.365, "structure_is_from": "the Materials Project"}, {"formula": "Cr", "share_of_atoms": 0.375}, {"formula": "V7Rh", "space_group": "I4/mmm", "share_of_atoms": 0.25, "formation_energy_eV_per_atom": -0.214, "structure_is_from": "Alexandria"}], "energy_above_that_mixture_meV_per_atom": 35}, "structure": {"cell": {"a": 4.177, "c": 5.923}, "sites": [["V", "4i", 0, 0.5, 0.2433], ["Cr", "1a", 0, 0, 0], ["Cr", "1b", 0, 0, 0.5], ["Cr", "1c", 0.5, 0.5, 0], ["Rh", "1d", 0.5, 0.5, 0.5]], "relaxed_in": "r²SCAN", "before_relaxation": {"source": "a calculated one from the Alexandria database", "space_group": "P4/mmm", "cell": {"a": 4.158, "c": 5.887}, "sites": [["V", "4i", 0, 0.5, 0.2413], ["Cr", "1a", 0, 0, 0], ["Cr", "1b", 0, 0, 0.5], ["Cr", "1c", 0.5, 0.5, 0], ["Rh", "1d", 0.5, 0.5, 0.5]]}}, "run_times": {"relaxation_and_ground_state": ["The learned potential PET-OMat, first guess at the structure, which DFT may not use (8 atoms): 9 s on 4 vCPUs (AMD EPYC).", "r²SCAN single point, 2 runs (8 atoms, spin-polarised): 20 s (96 k-points) and 52 s (392 k-points, light settings) on 4 vCPUs (AMD EPYC).", "r²SCAN single point (16 atoms, 245 k-points, spin-polarised, light settings): 2.2 min on 16 vCPUs (AMD EPYC).", "r²SCAN relaxation, 2 runs (8 atoms, spin-polarised): 13 s (864 k-points, 4 steps) and 15 s (392 k-points, 7 steps) on 16 vCPUs (AMD EPYC).", "r²SCAN single point, 35 runs (8 atoms): from 9 s (490 k-points, light settings) to 52 s (490 k-points, spin-polarised, light settings) on 4 vCPUs (AMD EPYC), summing to 15 min.", "r²SCAN single point, 5 runs (16 atoms, spin-polarised, light settings): from 13 s (250 k-points) to 46 s (245 k-points) on 16 vCPUs (AMD EPYC), summing to 1.9 min.", "r²SCAN single point with band energies (8 atoms, 864 k-points, bands at 207 k-points, spin-polarised): 15 s on 16 vCPUs (AMD EPYC).", "Together these used 2.4 vCPU-hours."]}}